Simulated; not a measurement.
{"formula": "DyEr2In3Te6", "space_group": "C2/m", "property": "band gap", "method": {"name": "HSE06, without phonons or spin–orbit coupling", "program": "our DFT code", "known_error": "We have no test on a narrow gap among heavy atoms with 4f electrons in the core, and in our tests on 56 compounds of Tl, Pb or Bi, HSE06 without spin–orbit coupling missed the measured gap by 0.5 eV on average, and was usually too wide."}, "notes": ["Spin–orbit coupling, which is left out, may narrow or close this gap.", "In our tests on 257 tellurides, it took 0.2 eV off the gap in the median, and up to 0.6.", "HSE06's band edges were sought on its k-mesh, at points where the ground state's bands lie at or near their edges, and where its own levels pointed to a narrower gap. So a place that symmetry doesn't fix is usually taken from those bands, and is only rough.", "Real 4f levels can lie within the gap, and absorb light below it.", "Coordinates of k are in the reciprocal axes of the conventional cell.", "The remaining notes are on the crystal's structure and ground state.", "Dy and Er are calculated as trivalent, with their 4f electrons held in the core, so those moments and levels are left out. Their PAW files are pslibrary's, regenerated with an added f projector that was set by agreement with VASP.", "The ground state's values with spin–orbit coupling are our DFT code's without it, plus the changes that VASP finds in r²SCAN, since our DFT code can't add it with our PAW files that hold 4f electrons in the core."], "caution": "The crystal's structure or ground state is in some doubt; see the notes after the results.", "values": {"band_gap_eV": 0.2, "gap_type": "indirect", "valence_top_at": "zone-boundary point k = (0, 0, 0.5)", "conduction_bottom_at": "zone-boundary point k = (0.5, 0.5, −0.5)", "least_direct_gap_eV": 0.84, "least_direct_gap_at": "near k = (0, 0.1, 0.5)", "band_gap_with_spin_orbit_eV": null}, "structure": {"cell": {"a": 7.523, "b": 13.027, "c": 8.409, "beta": 107.33}, "sites": [["Dy", "2a", 0, 0, 0], ["Er", "4g", 0, 0.3333, 0], ["In", "2d", 0, 0.5, 0.5], ["In", "4h", 0, 0.166, 0.5], ["Te", "4i", 0.2626, 0, 0.7814], ["Te", "8j", 0.2408, 0.1677, 0.2194]], "relaxed_in": "r²SCAN+rVV10", "starting_structure": "a calculated one from the Alexandria database"}, "ground_state": {"method": "r²SCAN+rVV10", "program": "our DFT code", "energy_above_hull_meV_per_atom": 22, "band_gap_eV": 0.0, "band_gap_with_spin_orbit_eV": 0.0, "magnetic_order_without_4f_moments": "none"}, "notes_on_the_results": {"notes": ["The gap with spin–orbit coupling isn't calculated, since our PAW files with 4f electrons in the core are only scalar-relativistic. The change that VASP finds in the ground state's gap can't stand in for it, since that gap is closed or may be inverted.", "The remaining notes are on the crystal's structure and ground state.", "The ground state's bands, in r²SCAN+rVV10, touch or overlap only slightly, and that functional can close a real gap."]}, "run_times": {"this_property": ["Our DFT code, HSE06 single point with band energies, 3 runs (12 atoms, 36 k-points): from 3.6 min (bands at 7 k-points) to 6.2 min (bands at 8 k-points) on 16 vCPUs, summing to 14 min."]}}